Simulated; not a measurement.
{"formula": "VNiRuGa", "space_group": "F-43m", "property": "orbital make-up of the electronic states", "method": {"name": "r²SCAN, with Löwdin's projections of the states", "program": "our DFT code", "known_error": "In our tests on 61 crystals, our DFT code and VASP agreed within 0.05 eV on a centre and 1 point on a share nine times in ten, but another choice of orbitals often changes a share by 10 to 60% of itself, and typically moves a centre by 0.1 eV, or by 0.3 for an early metal's d and 0.7 for a metal's p."}, "notes": ["Our DFT code projects the states on free atoms' orbitals, made orthogonal by Löwdin's method, and our own script averages over energy, so counts and shares are approximate.", "A shell's centre is the mean energy of the middle 80% of its filled states, over all its element's atoms, and its marks are the means around their 10% and 90% points. Its count includes its share of the bonds, so a formally empty shell has one too.", "Energies are from the Fermi level, and states are counted down to −12 eV, or −17 for V 3d, Ga 4s and Ga 4p. A shell may have gaps between its marks, so its centre is a mean and needn't be a level. Weight in a distant band can pull a mark far out, and the centre too.", "Densities of states are of both spins, and are converged to about 5%, except beside narrow peaks and in dips. Those at the Fermi level are averaged over about 0.1 eV, so beside a steep edge they take in its tail.", "The rest of the states lies in shells that aren't named, such as most elements' outer s, or in no orbital, as between the atoms. Most metals' empty p shells aren't projected on, so their neighbours' counts and shares take in part of that weight.", "The remaining notes are on the crystal's structure and ground state.", "r²SCAN can give a metal moments that are too large, or that the real one lacks, and can choose the wrong order."], "values": {"filled_shells": {"V 3d": {"electrons_per_atom": 3.8, "centre_eV": -2.3, "lower_mark_eV": -4.8, "upper_mark_eV": -0.3}, "Ni 3d": {"electrons_per_atom": 8.8, "centre_eV": -2.73, "lower_mark_eV": -4.2, "upper_mark_eV": -1.4}, "Ru 4d": {"electrons_per_atom": 7.5, "centre_eV": -2.94, "lower_mark_eV": -5.1, "upper_mark_eV": -1.3}, "Ga 4s": {"electrons_per_atom": 1.2, "centre_eV": -7.89, "lower_mark_eV": -9.3, "upper_mark_eV": -3.3}, "Ga 4p": {"electrons_per_atom": 2.6, "centre_eV": -3.98, "lower_mark_eV": -6.2, "upper_mark_eV": -1.2}}, "states_at_the_fermi_level_per_eV_per_atom": 0.16, "mean_states_per_eV_per_atom_in_ranges_from_the_fermi_level": {"−1.5 to 0 eV": 0.6, "−0.3 to 0 eV": 0.53, "0 to 0.3 eV": 0.16, "0 to 1.5 eV": 0.9}, "shares_at_the_fermi_level_percent": {"V 3d": 52, "Ru 4d": 24, "Ga 4p": 11, "Ni 3d": 11, "the rest": 3}, "states_at_the_fermi_level_per_eV_per_atom_of_its_element": {"V 3d": 0.33, "Ni 3d": 0.067, "Ru 4d": 0.15, "Ga 4s": 0.001, "Ga 4p": 0.067}}, "structure": {"cell": {"a": 5.898}, "sites": [["V", "4a", 0, 0, 0], ["Ni", "4c", 0.25, 0.25, 0.25], ["Ru", "4d", 0.75, 0.75, 0.75], ["Ga", "4b", 0.5, 0.5, 0.5]], "relaxed_in": "r²SCAN", "starting_structure": "a calculated one from the Open Quantum Materials Database"}, "ground_state": {"method": "r²SCAN", "program": "our DFT code", "energy_above_hull_meV_per_atom": 52, "magnetic_order": "ferromagnetic"}, "notes_on_the_results": {"notes": ["Within 1.5 eV of the Fermi level the density of states, per eV and atom and averaged over about 0.1 eV, is highest (1.68) at +0.95 eV. It stays above half of that from +0.43 to +1.28 eV. Within 1.5 eV of the Fermi level it is lowest (0.11) at +0.10 eV."]}, "run_times": {"this_property": ["Our DFT code, r²SCAN single point with density of states (4 atoms, 10×10×10 k-mesh, 19×19×19 k-mesh for the density of states, spin-polarised): 58 s on 4 vCPUs (Intel Xeon)."]}}